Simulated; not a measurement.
{"formula": "C15H11BrF3NO2S", "space_group": "P2_1", "property": "band gap", "method": {"name": "HSE06, without phonons or spin–orbit coupling, but for the values that name the coupling", "program": "dft", "known_error": "In our tests on crystals of molecules or rare-gas atoms, HSE06's gap was 2 to 4.6 eV narrower than our G₀W₀'s and 3.8 narrower than one measured band gap, though 0.3 above one edge of absorption."}, "notes": ["Coordinates of k are in the reciprocal axes of the conventional cell."], "values": {"band_gap_eV": 4.66, "gap_type": "direct", "valence_top_at": "zone-boundary point k = (0.5, 0, 0)", "conduction_bottom_at": "zone-boundary point k = (0.5, 0, 0)", "least_direct_gap_eV": 4.66, "band_gap_with_spin_orbit_eV": 4.66}, "structure": {"cell": {"a": 5.665, "b": 10.05, "c": 13.38, "beta": 100.89}, "sites": [["C", "2a", 0.0083, 0, 0.3414], ["C", "2a", 0.0335, 0.967, 0.1675], ["C", "2a", 0.0713, 0.3427, 0.8337], ["C", "2a", 0.0721, 0.0476, 0.253], ["C", "2a", 0.0961, 0.3748, 0.6583], ["C", "2a", 0.1414, 0.2955, 0.7458], ["C", "2a", 0.2598, 0.1619, 0.7431], ["C", "2a", 0.3194, 0, 0.0645], ["C", "2a", 0.3291, 0.1418, 0.6398], ["C", "2a", 0.3435, 0.3647, 0.259], ["C", "2a", 0.402, 0.3443, 0.5549], ["C", "2a", 0.3993, 0.7837, 0.5999], ["C", "2a", 0.4201, 0.3321, 0.4451], ["C", "2a", 0.4425, 0.8017, 0.7072], ["C", "2a", 0.4648, 0.7338, 0.3766], ["H", "2a", 0.0435, 0.0581, 0.4111], ["H", "2a", 0.1014, 0.2836, 0.9028], ["H", "2a", 0.1375, 0.0832, 0.7582], ["H", "2a", 0.1554, 0.1441, 0.2505], ["H", "2a", 0.2358, 0.7404, 0.5575], ["H", "2a", 0.3229, 0.7692, 0.7566], ["H", "2a", 0.3577, 0.0376, 0.6237], ["H", "2a", 0.3334, 0.6828, 0.4126], ["H", "2a", 0.3701, 0.7749, 0.3046], ["H", "2a", 0.4193, 0.1553, 0.8035], ["H", "2a", 0.4579, 0.4437, 0.5835], ["O", "2a", 0.0903, 0.0171, 0.0765], ["O", "2a", 0.1262, 0.1844, 0.5631], ["N", "2a", 0.1468, 0.3268, 0.5634], ["S", "2a", 0.1908, 0.3988, 0.3556], ["Br", "2a", 0.2031, 0.408, 0.1248], ["F", "2a", 0.344, 0.0606, 0.9787], ["F", "2a", 0.3767, 0.8709, 0.0577], ["F", "2a", 0.4802, 0.0521, 0.1411]], "relaxed_in": "r²SCAN+rVV10", "starting_structure": "a measured one from the Crystallography Open Database"}, "ground_state": {"method": "r²SCAN+rVV10", "program": "dft", "energy_above_hull_meV_per_atom": 357, "band_gap_eV": 3.85, "magnetic_order": "none"}, "notes_on_the_results": {"notes": ["The valence bands are as high at the zone-boundary point k = (0, 0, 0.5), to within 0.01 eV.", "Spin–orbit coupling doesn't change the gap in r²SCAN on this structure, and so is taken not to change HSE06's."]}, "run_times": {"this_property": ["HSE06 single point with band energies (68 atoms, 8 k-points, bands at 5 k-points): 61 s on 32 vCPUs (Intel Xeon).", "r²SCAN single point, 2 runs (68 atoms): 21 s (16 k-points) and 57 s (56 k-points) on 16 vCPUs (Intel Xeon).", "r²SCAN single point with band energies, 2 runs (68 atoms, 16 k-points): 49 s (bands at 64 k-points) and 51 s (bands at 36 k-points) on 16 vCPUs.", "r²SCAN+SOC single point with band energies (68 atoms, 16 k-points, with a search for the band edges over many further k-points): 3.1 min on 16 vCPUs (AMD EPYC).", "Together these used 2.2 vCPU-hours.", "Of these, the runs added for a study of the band edges with spin–orbit coupling (methods run: r²SCAN, r²SCAN+SOC) used 98 vCPU-minutes.", "A calculation may also rest on runs that weren't added for it."]}}